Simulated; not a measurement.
{"formula": "NH4KI2", "space_group": "I4_1/amd", "property": "Bader charges", "method": {"name": "r²SCAN, with Bader's analysis of the density", "program": "our DFT code", "known_error": "In our tests on over 100 crystals, our DFT code's and VASP's mean charges of an element differed by 0.01 e in the median, and by about 0.3 e at most, in perchlorates, where our DFT code's match a calculation with all the electrons."}, "notes": ["A Bader charge is not an oxidation state: in a salt it's usually smaller, and in an alloy it also counts how the atoms share the space.", "Our own script averages the atoms' charges, and gives any maximum of the density on a bond between two like atoms of a non-metal or metalloid to those atoms.", "The values leave out spin–orbit coupling.", "The remaining notes are on the crystal's structure and ground state.", "The gap in r²SCAN is typically 20 to 30% too narrow, by our tests.", "With spin–orbit coupling a gap in r²SCAN is usually too narrow, so it needn't be nearer the real one than the gap without."], "values": {"mean_charges_e": {"K": 0.84, "N": -1.14, "H": 0.48, "I": -0.81}, "mean_basin_volumes_Å3": {"K": 24.3, "N": 15.6, "H": 3.7, "I": 64.1}}, "structure": {"origin_choice": 2, "cell": {"a": 7.162, "c": 14.474}, "sites": [["K", "4a", 0, 0.75, 0.125], ["N", "4b", 0, 0.25, 0.375], ["H", "16h", 0, 0.1322, 0.4151], ["I", "8e", 0, 0.25, 0.1241]], "relaxed_in": "r²SCAN", "starting_structure": "a calculated one from the Alexandria database"}, "ground_state": {"method": "r²SCAN", "program": "our DFT code", "energy_above_hull_meV_per_atom": 17, "magnetic_order": "none"}, "run_times": {"this_property": ["Our DFT code, r²SCAN single point with Bader charges (16 atoms, 147 k-points): 19 s on 4 vCPUs (Intel Xeon)."]}}